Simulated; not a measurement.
{"series": "Wet etching by oxalic acid, with 3 further water molecules: Ga(OH)₂(H₂O) bound to a metal through O", "what_changes": "the group that leaves", "about": "These values are gathered from the members' own records, and the series may have further members that aren't given here. A pair of members is compared in the methods that have both. The methods disagree on it if two put it in opposite orders, each by more than any stated margin, and it's otherwise too close to tell if one is within that margin. Signs are counted likewise. A percentage is null where the mean size is within the margin. Agreement between methods doesn't show that they're right.", "quantities": [{"quantity": "the free energy of the whole reaction with the neutral reagent, between separate molecules with no explicit water at 25 °C, in kJ/mol", "methods_and_checks": ["Each cluster is a free molecule, whose name gives the bond that breaks after a dash, or as atoms 1 and 2 of its SMILES, and one step's rate isn't a film's etch rate. The functionals' values are def2-TZVPD single points by PySCF 2.15.1, in SMD water unless another continuum is named, on B3LYP-D4's structures, which a learned potential proposed, and with B3LYP-D4's vibrations. Any CCSD(T) is Psi4 1.11's DLPNO, with MP2's correction to the basis limit and ωB97M-V's solvation. The separate reactants are the cluster alone, and the etchant with its waters, each at 1 mol/L but for water, which is pure.", "Against eight measured equilibria, ωB97M-V's net reactions are 28 kJ/mol (109%) too favourable for the four in which HF replaces a borate's OH, and 6 (47%) off on average for the rest."], "members": [{"member": "Ga(OH)₂(H₂O)–OIn(OH)₂(H₂O)", "note": "The form of [OH][Ga]([OH])(<-[OH2])[O][In]([OH])([OH])<-[OH2] that is used has OH(Ga) and OH(Ga)(In) in place of the named form's O(Ga)(In) and OH₂(Ga), since none was found that is clearly lower by ωB97M-V.", "ωB97M-V": 9.4, "PBE0-D3(BJ)": 10.0, "r²SCAN-D4": 12.6, "LC-ωPBE-D3(BJ)": 9.8, "CCSD(T)": 9.2, "ωB97M-V in C-PCM": 16.0}, {"member": "Ga(OH)₂(H₂O)–OGa(OH)₂(H₂O)", "note": "The form of [OH][Ga]([OH])(<-[OH2])[O][Ga]([OH])([OH])<-[OH2] that is used has OH(Ga) and OH(Ga)(Ga) in place of the named form's O(Ga)(Ga) and OH₂(Ga), since none was found that is clearly lower by ωB97M-V.", "ωB97M-V": 13.2, "PBE0-D3(BJ)": 15.8, "r²SCAN-D4": 17.1, "LC-ωPBE-D3(BJ)": 16.6, "CCSD(T)": 12.5, "ωB97M-V in C-PCM": 20.2}, {"member": "Ga(OH)₂(H₂O)–OZn(OH)(H₂O)₂", "note": "The form of [OH][Zn](<-[OH2])(<-[OH2])[O][Ga]([OH])([OH])<-[OH2] that is used has OH(Ga) and OH(Ga)(Zn) in place of the named form's O(Ga)(Zn) and OH₂(Ga), since none was found that is clearly lower by ωB97M-V.", "ωB97M-V": 40.4, "PBE0-D3(BJ)": 43.6, "r²SCAN-D4": 44.5, "LC-ωPBE-D3(BJ)": 42.9, "CCSD(T)": 38.5, "ωB97M-V in C-PCM": 59.6}, {"member": "Ga(OH)₂(H₂O)–OSn(OH)₃", "ωB97M-V": -25.9, "PBE0-D3(BJ)": -26.4, "r²SCAN-D4": -25.1, "LC-ωPBE-D3(BJ)": -25.0, "CCSD(T)": -21.9, "ωB97M-V in C-PCM": -22.7}], "agreement": {"margin": 4.0, "all methods": {"on_each_member's_sign": {"agree": 4, "disagree": 0}, "on_each_pair's_order": {"agree": 5, "disagree": 0, "too_close_to_tell": 1}}, "PBE0-D3(BJ) against ωB97M-V": {"on_each_member's_sign": {"agree": 4, "disagree": 0}, "on_each_pair's_order": {"agree": 5, "disagree": 0, "too_close_to_tell": 1}, "mean_difference": 1.48, "mean_absolute_difference_as_percent_of_the_mean_size": 7.8, "mean_absolute_difference_in_changes_between_members_as_percent_of_their_mean_size": 6.5}, "r²SCAN-D4 against ωB97M-V": {"on_each_member's_sign": {"agree": 4, "disagree": 0}, "on_each_pair's_order": {"agree": 5, "disagree": 0, "too_close_to_tell": 1}, "mean_difference": 3.0, "mean_absolute_difference_as_percent_of_the_mean_size": 13.5, "mean_absolute_difference_in_changes_between_members_as_percent_of_their_mean_size": 5.2}, "LC-ωPBE-D3(BJ) against ωB97M-V": {"on_each_member's_sign": {"agree": 4, "disagree": 0}, "on_each_pair's_order": {"agree": 5, "disagree": 0, "too_close_to_tell": 1}, "mean_difference": 1.8, "mean_absolute_difference_as_percent_of_the_mean_size": 8.1, "mean_absolute_difference_in_changes_between_members_as_percent_of_their_mean_size": 5.2}, "CCSD(T) against ωB97M-V": {"on_each_member's_sign": {"agree": 4, "disagree": 0}, "on_each_pair's_order": {"agree": 5, "disagree": 0, "too_close_to_tell": 1}, "mean_difference": 0.3, "mean_absolute_difference_as_percent_of_the_mean_size": 7.6, "mean_absolute_difference_in_changes_between_members_as_percent_of_their_mean_size": 9.0}, "ωB97M-V in C-PCM against ωB97M-V": {"on_each_member's_sign": {"agree": 4, "disagree": 0}, "on_each_pair's_order": {"agree": 5, "disagree": 0, "too_close_to_tell": 1}, "mean_difference": 9.0, "mean_absolute_difference_as_percent_of_the_mean_size": 40.5, "mean_absolute_difference_in_changes_between_members_as_percent_of_their_mean_size": 23.9}}}, {"quantity": "the free-energy barrier at 25 °C, in kJ/mol, as the largest rise from the separate reactants, their complex or an intermediate", "methods_and_checks": ["Each cluster is a free molecule, whose name gives the bond that breaks after a dash, or as atoms 1 and 2 of its SMILES, and one step's rate isn't a film's etch rate. The functionals' values are def2-TZVPD single points by PySCF 2.15.1, in SMD water unless another continuum is named, on B3LYP-D4's structures, which a learned potential proposed, and with B3LYP-D4's vibrations. Any CCSD(T) is Psi4 1.11's DLPNO, with MP2's correction to the basis limit and ωB97M-V's solvation. The separate reactants are the cluster alone, and the etchant with its waters, each at 1 mol/L but for water, which is pure. Every method's barrier is along the path whose top is the lowest found by ωB97M-V, though it may start from a minimum beside that path, and every method's highest free energy is on that same path, which needn't be the lowest by the other methods. These calculations missed their check against measurements. ωB97M-V's barriers are 13 kJ/mol (17%) off on average for molecules in water, and order 49 of 53 clearly different pairs rightly, but its differences are about as far off as the measured ones are large. Against films' etch rates it's 27 kJ/mol (30%) off for Si, Ge and their compounds, and 44 (54%) too low for metals' oxides. It orders only 24 of 35 clear pairs of films rightly, and wrongly makes nitride faster than silica in dilute HF, and Ge slower than Si in H₂O₂.", "A metal starts with at most four neighbours here, fewer than it has in many solids, and so may react far more easily than its film. Its levels include its uptake of water, which is taken to be fast, so they aren't like for like with a nonmetal's. It can take up only the case's own few waters, which it shares with any second metal, so it may still have too few."], "members": [{"member": "Ga(OH)₂(H₂O)–OGa(OH)₂(H₂O)", "note": "Binding first. The cluster's form has OH(Ga) and OH(Ga)(Ga) in place of the named form's O(Ga)(Ga) and OH₂(Ga), since none was found that is clearly lower by ωB97M-V.", "ωB97M-V": 60.6, "PBE0-D3(BJ)": 51.7, "r²SCAN-D4": 54.5, "LC-ωPBE-D3(BJ)": 56.1, "ωB97M-V in C-PCM": 63.7}, {"member": "Ga(OH)₂(H₂O)–OZn(OH)(H₂O)₂", "note": "Binding first. The cluster's form has OH(Ga) and OH(Ga)(Zn) in place of the named form's O(Ga)(Zn) and OH₂(Ga), since none was found that is clearly lower by ωB97M-V.", "ωB97M-V": 53.7, "PBE0-D3(BJ)": 58.3, "r²SCAN-D4": 53.5, "LC-ωPBE-D3(BJ)": 55.9, "ωB97M-V in C-PCM": 60.1}, {"member": "Ga(OH)₂(H₂O)–OSn(OH)₃", "note": "Binding first.", "ωB97M-V": 48.6, "PBE0-D3(BJ)": 46.8, "r²SCAN-D4": 49.5, "LC-ωPBE-D3(BJ)": 50.4, "ωB97M-V in C-PCM": 52.0}], "agreement": {"margin": 4.0, "all methods": {"on_each_member's_sign": {"agree": 3, "disagree": 0}, "on_each_pair's_order": {"agree": 1, "disagree": 1, "too_close_to_tell": 1}}, "PBE0-D3(BJ) against ωB97M-V": {"on_each_member's_sign": {"agree": 3, "disagree": 0}, "on_each_pair's_order": {"agree": 2, "disagree": 1}, "mean_difference": -2.03, "mean_absolute_difference_as_percent_of_the_mean_size": 9.4, "mean_absolute_difference_in_changes_between_members_as_percent_of_their_mean_size": 112.5}, "r²SCAN-D4 against ωB97M-V": {"on_each_member's_sign": {"agree": 3, "disagree": 0}, "on_each_pair's_order": {"agree": 1, "disagree": 0, "too_close_to_tell": 2}, "mean_difference": -1.8, "mean_absolute_difference_as_percent_of_the_mean_size": 4.4, "mean_absolute_difference_in_changes_between_members_as_percent_of_their_mean_size": 58.3}, "LC-ωPBE-D3(BJ) against ωB97M-V": {"on_each_member's_sign": {"agree": 3, "disagree": 0}, "on_each_pair's_order": {"agree": 2, "disagree": 0, "too_close_to_tell": 1}, "mean_difference": -0.167, "mean_absolute_difference_as_percent_of_the_mean_size": 5.2, "mean_absolute_difference_in_changes_between_members_as_percent_of_their_mean_size": 55.8}, "ωB97M-V in C-PCM against ωB97M-V": {"on_each_member's_sign": {"agree": 3, "disagree": 0}, "on_each_pair's_order": {"agree": 2, "disagree": 0, "too_close_to_tell": 1}, "mean_difference": 4.3, "mean_absolute_difference_as_percent_of_the_mean_size": 7.9, "mean_absolute_difference_in_changes_between_members_as_percent_of_their_mean_size": 27.5}}}, {"quantity": "the path's highest free energy above the separate reactants at 25 °C, in kJ/mol", "methods_and_checks": ["Each cluster is a free molecule, whose name gives the bond that breaks after a dash, or as atoms 1 and 2 of its SMILES, and one step's rate isn't a film's etch rate. The functionals' values are def2-TZVPD single points by PySCF 2.15.1, in SMD water unless another continuum is named, on B3LYP-D4's structures, which a learned potential proposed, and with B3LYP-D4's vibrations. Any CCSD(T) is Psi4 1.11's DLPNO, with MP2's correction to the basis limit and ωB97M-V's solvation. The separate reactants are the cluster alone, and the etchant with its waters, each at 1 mol/L but for water, which is pure. Every method's barrier is along the path whose top is the lowest found by ωB97M-V, though it may start from a minimum beside that path, and every method's highest free energy is on that same path, which needn't be the lowest by the other methods. These calculations missed their check against measurements. ωB97M-V's barriers are 13 kJ/mol (17%) off on average for molecules in water, and order 49 of 53 clearly different pairs rightly, but its differences are about as far off as the measured ones are large. Against films' etch rates it's 27 kJ/mol (30%) off for Si, Ge and their compounds, and 44 (54%) too low for metals' oxides. It orders only 24 of 35 clear pairs of films rightly, and wrongly makes nitride faster than silica in dilute HF, and Ge slower than Si in H₂O₂.", "A metal starts with at most four neighbours here, fewer than it has in many solids, and so may react far more easily than its film. Its levels include its uptake of water, which is taken to be fast, so they aren't like for like with a nonmetal's. It can take up only the case's own few waters, which it shares with any second metal, so it may still have too few."], "members": [{"member": "Ga(OH)₂(H₂O)–OGa(OH)₂(H₂O)", "ωB97M-V": -19.4, "PBE0-D3(BJ)": -5.7, "r²SCAN-D4": -30.0, "LC-ωPBE-D3(BJ)": -4.6, "ωB97M-V in C-PCM": -9.4}, {"member": "Ga(OH)₂(H₂O)–OZn(OH)(H₂O)₂", "ωB97M-V": -30.6, "PBE0-D3(BJ)": -18.1, "r²SCAN-D4": -34.3, "LC-ωPBE-D3(BJ)": -19.1, "ωB97M-V in C-PCM": -10.4}, {"member": "Ga(OH)₂(H₂O)–OSn(OH)₃", "ωB97M-V": -70.3, "PBE0-D3(BJ)": -55.7, "r²SCAN-D4": -77.5, "LC-ωPBE-D3(BJ)": -64.1, "ωB97M-V in C-PCM": -65.3}], "agreement": {"margin": 4.0, "all methods": {"on_each_member's_sign": {"agree": 3, "disagree": 0}, "on_each_pair's_order": {"agree": 2, "disagree": 0, "too_close_to_tell": 1}}, "PBE0-D3(BJ) against ωB97M-V": {"on_each_member's_sign": {"agree": 3, "disagree": 0}, "on_each_pair's_order": {"agree": 3, "disagree": 0}, "mean_difference": 13.6, "mean_absolute_difference_as_percent_of_the_mean_size": 33.9, "mean_absolute_difference_in_changes_between_members_as_percent_of_their_mean_size": 4.1}, "r²SCAN-D4 against ωB97M-V": {"on_each_member's_sign": {"agree": 3, "disagree": 0}, "on_each_pair's_order": {"agree": 3, "disagree": 0}, "mean_difference": -7.17, "mean_absolute_difference_as_percent_of_the_mean_size": 17.9, "mean_absolute_difference_in_changes_between_members_as_percent_of_their_mean_size": 13.6}, "LC-ωPBE-D3(BJ) against ωB97M-V": {"on_each_member's_sign": {"agree": 3, "disagree": 0}, "on_each_pair's_order": {"agree": 3, "disagree": 0}, "mean_difference": 10.8, "mean_absolute_difference_as_percent_of_the_mean_size": 27.0, "mean_absolute_difference_in_changes_between_members_as_percent_of_their_mean_size": 16.9}, "ωB97M-V in C-PCM against ωB97M-V": {"on_each_member's_sign": {"agree": 3, "disagree": 0}, "on_each_pair's_order": {"agree": 2, "disagree": 0, "too_close_to_tell": 1}, "mean_difference": 11.7, "mean_absolute_difference_as_percent_of_the_mean_size": 29.3, "mean_absolute_difference_in_changes_between_members_as_percent_of_their_mean_size": 29.9}}}]}